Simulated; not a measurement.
{"molecule": "MoO2Br", "what": "How bromodioxomolybdenum ionises, takes up an electron and breaks into ions, in the gas", "formula": "BrMoO2", "about": "Each species is calculated as one molecule in vacuum, in its lowest form found. Molecules are chosen to fill series, and some have never been made.", "series": ["The ions of MO2Br, in the gas", "The ions of MoO2X, in the gas", "The ions of MoOₙBr, in the gas", "The ions of MoO2Brₙ, in the gas", "Ions by the loss of O from MO2Br, in the gas", "Ions by the loss of O from MoO2X, in the gas", "Ions by the loss of O from MoO2Brₙ, in the gas", "Ions by the loss of Br from MO2Br, in the gas", "Ions by the loss of X from MoO2X, in the gas", "Ions by the loss of Br from MoOₙBr, in the gas"], "method": {"program": "PySCF 2.15.1, with density fitting. Our own code converges most of its orbitals, by direct minimisation, moves the atoms, and does some of its sums in a faster order.", "structures": "Relaxed in ωB97X-D3(BJ) and def2-TZVP (def2-SVP on C and H past 12 atoms), with core potentials beyond Kr, and with diffuse s and p functions for an anion. Differences of its forces gave the harmonic vibrations. Hirshfeld's charges and spins rest on spherical, spin-restricted Hartree–Fock atoms in their ground configurations, with fractional fillings.", "search": "A neutral's shapes, conformers and spins were searched with the learned potential OrbMol-v2, and then with DFT. Each ion was relaxed in its likely spins, first in def2-SVP, from the neutral's structure, from forms that the potential proposed and, with up to 8 atoms, from stretched and bent ones. It's the lowest form that any start reached, even if its bonds changed. Other isomers weren't searched for, and may lie lower.", "energies": "Differences of single points on those structures, with all electrons and scalar relativity (X2C), in x2c-TZVPPall with diffuse s, p and d functions (on H, x2c-TZVPall with a diffuse s). Each electronic state is the lowest found in ωB97X-D3(BJ), and the other methods start from it. Open shells are unrestricted, and so is a singlet where that was found to lower it. The main method is ωB97M-V, whose VV10 term is added after convergence, and B2GP-PLYP is a double hybrid. Each species has the spin that is lowest in ωB97M-V, unless all three other functionals put another lower. PBE0, and r²SCAN more so, tend to spread a hole or an extra electron too widely, which makes such ions too stable. An anion counts only if it holds its electron, in ωB97M-V and at its own structure, since the energy of one that doesn't depends on the basis.", "CCSD(T)": "On BHandHLYP's determinant of the same state, in x2c-QZVPPall with diffuse s to f functions (on H, x2c-TZVPPall with diffuse s and p). The empty orbitals are cut to the natural ones with fillings over about 10⁻⁴, and MP2 adds the rest. The valence is correlated, with the outer core of groups 1 to 12 and the filled d shell of groups 13 and 14. It isn't extrapolated to a complete basis.", "shared_terms": "Every method's value includes the same spin–orbit shift, from two-component X2C with Boettger's screening, in a split-valence basis, with 30% exact and 70% non-collinear Slater exchange, whose spin part is scaled where a transition metal's spin would otherwise change. In tests that scaling itself lowered a state by up to 0.14 eV (2% of an ionisation energy), and which states had it isn't recorded. The shift can also miss much of a degenerate level's lowering, which matters most in small radicals of heavy metals. Adiabatic values and thresholds are for 0 K, with the same unscaled zero-point energies. Vertical ones have none. An affinity is positive where the anion lies below the neutral.", "neutrals_whose_search_was_refined_in_PBE0-D3(BJ)_in_dft": ["MoO2Br", "MoOBr", "MoO2"]}, "checks_against_measurements": ["On 24 measured vertical ionisation energies of transition metals' compounds (d⁰ and d¹⁰ halides and oxides, metallocenes and two carbonyls), ωB97M-V is off by a mean of 0.22 eV (2.3%), which passes the limit of 5% that was set beforehand, as do its trends. It had no case like this one, so this counts as unchecked.", "On 23 measured adiabatic ionisation energies of transition metals' compounds (small oxides, carbonyls, Cp compounds and three monofluorides), ωB97M-V is off by a mean of 0.22 eV (2.9%), which passes the limit of 5% that was set beforehand, as do its trends. It had no case like this one, so this counts as unchecked.", "On 36 measured adiabatic electron affinities of transition metals' compounds (mostly oxides and carbonyls, with only two halides), ωB97M-V is off by a mean of 0.20 eV (9.8%), which passes the limit of 12% that was set beforehand, as do its trends. It had no case like this one, so this counts as unchecked.", "On 14 measured vertical detachment energies (two thirds of them of metal halides' closed-shell anions), ωB97M-V is off by a mean of 0.13 eV (2.7%), but that is too few to judge. It gave no value for 1 more. Its mean signed error is -2.0%, and its largest is 0.22 eV. Its differences between related molecules are 17% off, and 5 of the 5 that are clearly not zero have the right sign. The other methods' mean errors are PBE0-D3(BJ) 11.1% on 14, r²SCAN-D4 15.0% on 14, B2GP-PLYP-D3(BJ) 5.4% on 14, CCSD(T) 1.2% on 14.", "On 16 measured thresholds of dissociative ionisation (of halomethanes, three hydrides and three carbonyls), ωB97M-V is off by a mean of 0.25 eV (2.1%), which passes the limit of 3% that was set beforehand, as do its trends. It had no case like this one, so this counts as unchecked.", "Vertical affinities and the other thresholds have no check of their own."], "check_of_the_search": "120 of these molecules, of up to 25 atoms, were drawn at random and calculated again from other starts, with twice the search. Of 63 main-group ones, 59 kept their ionisation energies and adiabatic affinity within 0.05 eV (about 0.5% of an ionisation energy), and in 1 a value changed by over 0.2 eV or only one search found the ion. Of 57 with a transition metal, 54 kept their ionisation energies and adiabatic affinity within 0.05 eV (about 0.5% of an ionisation energy), and in none a value changed by over 0.2 eV or only one search found the ion.", "check_in_a_second_code": "Psi4 1.11 repeated ωB97M-V's single points for 56 small molecules drawn at random, from its own first guess and with no search for the electronic state. Of 99 adiabatic ionisation energies and affinities, 88 agree within 0.02 eV (about 0.2% of an ionisation energy, or 1% of an affinity), and 9 differ by over 0.1 eV. In 8 of those Psi4's total energies are the higher, as they would be if it stopped in a higher state. The median difference is 0.3 meV. ", "doubts": ["Some of these results are doubtful; see the notes after them."], "ionisation": {"vertical_ionisation_energy": {"eV": {"ωB97M-V": 9.6, "PBE0-D3(BJ)": 9.52, "r²SCAN-D4": 9.35, "B2GP-PLYP-D3(BJ)": 9.1, "CCSD(T)": 9.35}, "agreement": "They agree on its sign, and span 0.50 eV (5% of ωB97M-V's).", "of_which_eV": {"spin–orbit": 0.0}}, "adiabatic_ionisation_energy": {"eV": {"ωB97M-V": 9.31, "PBE0-D3(BJ)": 9.2, "r²SCAN-D4": 9.08, "B2GP-PLYP-D3(BJ)": 8.91, "CCSD(T)": 9.15}, "agreement": "They agree on its sign, and span 0.40 eV (4% of ωB97M-V's).", "of_which_eV": {"zero-point": 0.02, "spin–orbit": 0.0}}, "the_ion's_relaxation_from_the_neutral's_structure_in_ωB97M-V_eV": -0.32, "the_orbital_that_is_emptied_in_ωB97M-V": {"percent_on": {"Mo 4d": 58, "O 2p": 19, "Mo 5s": 15, "beyond the free atoms' filled and partly filled shells": 5}, "rms_radius_Å": 1.4, "without_that_electron_it_is_a": "singlet"}}, "attachment": {"vertical_electron_affinity": {"eV": {"ωB97M-V": 2.28, "PBE0-D3(BJ)": 2.12, "r²SCAN-D4": 2.01, "B2GP-PLYP-D3(BJ)": 1.92, "CCSD(T)": 2.11}, "agreement": "They agree on its sign, and span 0.36 eV (16% of ωB97M-V's).", "of_which_eV": {"spin–orbit": 0.01}}, "adiabatic_electron_affinity": {"eV": {"ωB97M-V": 2.66, "PBE0-D3(BJ)": 2.55, "r²SCAN-D4": 2.4, "B2GP-PLYP-D3(BJ)": 2.35, "CCSD(T)": 2.49}, "agreement": "They agree on its sign, and span 0.31 eV (12% of ωB97M-V's).", "of_which_eV": {"zero-point": 0.02, "spin–orbit": 0.0}}, "anion's_vertical_detachment_energy": {"eV": {"ωB97M-V": 3.01, "PBE0-D3(BJ)": 2.91, "r²SCAN-D4": 2.69, "B2GP-PLYP-D3(BJ)": 2.79, "CCSD(T)": 2.72}, "agreement": "They agree on its sign, and span 0.32 eV (11% of ωB97M-V's).", "of_which_eV": {"spin–orbit": 0.0}}, "the_ion's_relaxation_from_the_neutral's_structure_in_ωB97M-V_eV": -0.37, "the_extra_electron's_orbital_in_the_relaxed_anion_in_ωB97M-V": {"percent_on": {"Mo 4d": 64, "O 2p": 20, "Br 4p": 10, "beyond the free atoms' filled and partly filled shells": 6}, "rms_radius_Å": 1.6, "without_that_electron_it_is_a": "doublet"}}, "breaking": {"a_threshold_is": "The least energy that an electron has to bring, for two parts at rest in their lowest forms. An ion can appear later than that, since no barrier or rate of breaking is calculated, and attachment happens only at the molecule's resonances, which aren't calculated either. A negative threshold means that the step gives out energy. To break a bond into neutrals or an ion pair, an electron usually has to excite the molecule first, which can take several eV more than the energy given. Only the breaks that are listed were calculated, and another, such as one within a ligand or the loss of H2 or HX, may need less.", "breaks": [{"parts": [{"species": "MoOBr", "name": "bromooxomolybdenum", "spins": {"MoOBr": "quartet", "MoOBr⁺": "triplet", "MoOBr⁻": "triplet"}, "in_ωB97M-V_eV": {"adiabatic ionisation energy": 8.17, "adiabatic electron affinity": 1.56}}, {"species": "O", "name": "oxygen atom", "spins": {"O": "triplet", "O⁺": "quartet", "O⁻": "doublet"}, "in_ωB97M-V_eV": {"adiabatic ionisation energy": 13.79, "adiabatic electron affinity": 1.47}}], "thresholds": [{"bond dissociation energy at 0 K": "MoO2Br → MoOBr + O", "eV": {"ωB97M-V": 6.04, "PBE0-D3(BJ)": 6.02, "r²SCAN-D4": 6.47, "B2GP-PLYP-D3(BJ)": 6.5, "CCSD(T)": 6.33}, "agreement": "They agree on its sign, and span 0.48 eV (8% of ωB97M-V's).", "of_which_eV": {"zero-point": -0.1, "spin–orbit": 0.0}}, {"dissociative ionisation": "e⁻ + MoO2Br → MoOBr⁺ + O + 2 e⁻", "eV": {"ωB97M-V": 14.21, "PBE0-D3(BJ)": 14.23, "r²SCAN-D4": 14.7, "B2GP-PLYP-D3(BJ)": 14.58, "CCSD(T)": 14.56}, "agreement": "They agree on its sign, and span 0.49 eV (3% of ωB97M-V's).", "of_which_eV": {"zero-point": -0.08, "spin–orbit": 0.0}, "dissociation_energy_of_MoO2Br⁺_into_these_in_ωB97M-V_eV": 4.9}, {"dissociative ionisation": "e⁻ + MoO2Br → MoOBr + O⁺ + 2 e⁻", "eV": {"ωB97M-V": 19.83, "PBE0-D3(BJ)": 19.85, "r²SCAN-D4": 20.16, "B2GP-PLYP-D3(BJ)": 20.15, "CCSD(T)": 19.83}, "agreement": "They agree on its sign, and span 0.33 eV (2% of ωB97M-V's).", "of_which_eV": {"zero-point": -0.1, "spin–orbit": 0.0}, "dissociation_energy_of_MoO2Br⁺_into_these_in_ωB97M-V_eV": 10.52}, {"dissociative attachment": "e⁻ + MoO2Br → MoOBr⁻ + O", "eV": {"ωB97M-V": 4.48, "PBE0-D3(BJ)": 4.69, "r²SCAN-D4": 5.17, "B2GP-PLYP-D3(BJ)": 5.01, "CCSD(T)": 4.78}, "agreement": "They agree on its sign, and span 0.69 eV (15% of ωB97M-V's).", "of_which_eV": {"zero-point": -0.1, "spin–orbit": -0.01}, "dissociation_energy_of_MoO2Br⁻_into_these_in_ωB97M-V_eV": 7.14}, {"dissociative attachment": "e⁻ + MoO2Br → MoOBr + O⁻", "eV": {"ωB97M-V": 4.57, "PBE0-D3(BJ)": 4.65, "r²SCAN-D4": 4.98, "B2GP-PLYP-D3(BJ)": 5.13, "CCSD(T)": 4.94}, "agreement": "They agree on its sign, and span 0.56 eV (12% of ωB97M-V's).", "of_which_eV": {"zero-point": -0.1, "spin–orbit": 0.0}, "dissociation_energy_of_MoO2Br⁻_into_these_in_ωB97M-V_eV": 7.23}, {"ion pair": "e⁻ + MoO2Br → MoOBr⁺ + O⁻ + e⁻", "eV": {"ωB97M-V": 12.74, "PBE0-D3(BJ)": 12.86, "r²SCAN-D4": 13.21, "B2GP-PLYP-D3(BJ)": 13.2, "CCSD(T)": 13.16}, "agreement": "They agree on its sign, and span 0.47 eV (4% of ωB97M-V's).", "of_which_eV": {"zero-point": -0.08, "spin–orbit": 0.0}}]}, {"parts": [{"species": "MoO2", "name": "molybdenum dioxide", "spins": {"MoO2": "triplet", "MoO2⁺": "doublet", "MoO2⁻": "quartet"}, "in_ωB97M-V_eV": {"adiabatic ionisation energy": 8.63, "adiabatic electron affinity": 2.09}}, {"species": "Br", "name": "bromine atom", "spins": {"Br": "doublet", "Br⁺": "triplet", "Br⁻": "singlet"}, "in_ωB97M-V_eV": {"adiabatic ionisation energy": 11.71, "adiabatic electron affinity": 3.23}}], "thresholds": [{"bond dissociation energy at 0 K": "MoO2Br → MoO2 + Br", "eV": {"ωB97M-V": 3.82, "PBE0-D3(BJ)": 3.92, "r²SCAN-D4": 4.04, "B2GP-PLYP-D3(BJ)": 4.06, "CCSD(T)": 3.98}, "agreement": "They agree on its sign, and span 0.24 eV (6% of ωB97M-V's).", "of_which_eV": {"zero-point": -0.04, "spin–orbit": -0.15}}, {"dissociative ionisation": "e⁻ + MoO2Br → MoO2⁺ + Br + 2 e⁻", "eV": {"ωB97M-V": 12.46, "PBE0-D3(BJ)": 12.6, "r²SCAN-D4": 12.68, "B2GP-PLYP-D3(BJ)": 12.66, "CCSD(T)": 12.44}, "agreement": "They agree on its sign, and span 0.24 eV (2% of ωB97M-V's).", "of_which_eV": {"zero-point": -0.03, "spin–orbit": -0.15}, "dissociation_energy_of_MoO2Br⁺_into_these_in_ωB97M-V_eV": 3.14}, {"dissociative ionisation": "e⁻ + MoO2Br → MoO2 + Br⁺ + 2 e⁻", "eV": {"ωB97M-V": 15.53, "PBE0-D3(BJ)": 15.67, "r²SCAN-D4": 15.85, "B2GP-PLYP-D3(BJ)": 15.73, "CCSD(T)": 15.65}, "agreement": "They agree on its sign, and span 0.32 eV (2% of ωB97M-V's).", "of_which_eV": {"zero-point": -0.04, "spin–orbit": -0.2}, "dissociation_energy_of_MoO2Br⁺_into_these_in_ωB97M-V_eV": 6.22}, {"dissociative attachment": "e⁻ + MoO2Br → MoO2⁻ + Br", "eV": {"ωB97M-V": 1.74, "PBE0-D3(BJ)": 1.86, "r²SCAN-D4": 2.07, "B2GP-PLYP-D3(BJ)": 2.19, "CCSD(T)": 1.91}, "agreement": "They agree on its sign, and span 0.45 eV (26% of ωB97M-V's).", "of_which_eV": {"zero-point": -0.06, "spin–orbit": -0.15}, "dissociation_energy_of_MoO2Br⁻_into_these_in_ωB97M-V_eV": 4.4}, {"dissociative attachment": "e⁻ + MoO2Br → MoO2 + Br⁻", "eV": {"ωB97M-V": 0.59, "PBE0-D3(BJ)": 0.66, "r²SCAN-D4": 0.71, "B2GP-PLYP-D3(BJ)": 0.83, "CCSD(T)": 0.72}, "agreement": "They agree on its sign, and span 0.24 eV (41% of ωB97M-V's).", "of_which_eV": {"zero-point": -0.04, "spin–orbit": 0.0}, "dissociation_energy_of_MoO2Br⁻_into_these_in_ωB97M-V_eV": 3.25}, {"ion pair": "e⁻ + MoO2Br → MoO2⁺ + Br⁻ + e⁻", "eV": {"ωB97M-V": 9.23, "PBE0-D3(BJ)": 9.34, "r²SCAN-D4": 9.36, "B2GP-PLYP-D3(BJ)": 9.43, "CCSD(T)": 9.18}, "agreement": "They agree on its sign, and span 0.25 eV (3% of ωB97M-V's).", "of_which_eV": {"zero-point": -0.03, "spin–orbit": 0.01}}]}], "notes": ["In ωB97M-V the lowest dissociative ionisation here is e⁻ + MoO2Br → MoO2⁺ + Br + 2 e⁻, at 12.46 eV. It's the lowest in the other methods too.", "In ωB97M-V the lowest dissociative attachment here is e⁻ + MoO2Br → MoO2 + Br⁻, at 0.59 eV. It's the lowest in the other methods too."]}, "structures": [{"species": "MoO2Br", "spin": "doublet", "⟨S²⟩_in_ωB97M-V": 0.75, "in_ωB97X-D3(BJ)": {"parts": [{"part": "Mo", "count": 1, "Hirshfeld_charge_e": 0.83, "Hirshfeld_spin": 0.92}, {"part": "O", "count": 2, "distances_Å": {"Mo–O": 1.669}, "Hirshfeld_charge_e": -0.33, "Hirshfeld_spin": 0.03}, {"part": "Br", "count": 1, "distances_Å": {"Mo–Br": 2.4}, "Hirshfeld_charge_e": -0.16, "Hirshfeld_spin": 0.01}], "angles_degrees": {"Br–Mo–O": [119], "O–Mo–O": [112]}, "zero_point_energy_eV": 0.188, "harmonic_wavenumbers_cm⁻¹": "108 150 271 390 1032 1088", "atoms_Å": "Mo 0.000 0.000 0.000; O 0.433 -1.047 -1.226; O -0.253 1.549 -0.568; Br -1.384 -0.819 1.782"}}, {"species": "MoO2Br⁺", "spin": "singlet", "spins_relaxed": ["singlet", "triplet"], "starts_relaxed": {"by the learned potential": 24, "by DFT": 9}, "in_ωB97X-D3(BJ)": {"parts": [{"part": "Mo", "count": 1, "Hirshfeld_charge_e": 1.24}, {"part": "O", "count": 2, "distances_Å": {"Mo–O": 1.636}, "Hirshfeld_charge_e": -0.17}, {"part": "Br", "count": 1, "distances_Å": {"Mo–Br": 2.323}, "Hirshfeld_charge_e": 0.1}], "angles_degrees": {"Br–Mo–O": [109], "O–Mo–O": [105]}, "zero_point_energy_eV": 0.211, "harmonic_wavenumbers_cm⁻¹": "191 198 343 428 1097 1147", "atoms_Å": "Mo 0.000 0.000 0.000; O 0.107 -1.114 -1.193; O -0.418 1.393 -0.750; Br -1.693 -0.616 1.465"}}, {"species": "MoO2Br⁻", "spin": "triplet", "⟨S²⟩_in_ωB97M-V": 2.01, "spins_relaxed": ["singlet", "triplet"], "electronic_energies_of_other_low_spins_over_this_one_eV": {"singlet": {"ωB97M-V": 0.09, "PBE0-D3(BJ)": 0.14, "r²SCAN-D4": 0.05, "B2GP-PLYP-D3(BJ)": 0.1, "note": "This is a mixture of spins (⟨S²⟩ is 0.61 in ωB97M-V), so the pure singlet's gap may differ much."}}, "starts_relaxed": {"by the learned potential": 40, "by DFT": 16}, "in_ωB97X-D3(BJ)": {"parts": [{"part": "Mo", "count": 1, "Hirshfeld_charge_e": 0.47, "Hirshfeld_spin": 1.79}, {"part": "O", "count": 2, "distances_Å": {"Mo–O": 1.72}, "Hirshfeld_charge_e": -0.52, "Hirshfeld_spin": 0.05}, {"part": "Br", "count": 1, "distances_Å": {"Mo–Br": 2.533}, "Hirshfeld_charge_e": -0.42, "Hirshfeld_spin": 0.1}], "angles_degrees": {"Br–Mo–O": [118], "O–Mo–O": [124]}, "zero_point_energy_eV": 0.166, "harmonic_wavenumbers_cm⁻¹": "119 126 209 332 913 985", "atoms_Å": "Mo 0.000 0.000 0.000; O 0.756 -1.055 -1.129; O 0.025 1.715 -0.136; Br -1.217 -1.032 1.967"}}], "notes_on_the_results": {"doubts": ["ωB97M-V is 0.42 eV from CCSD(T) for e⁻ + MoO2Br → MoOBr⁺ + O⁻ + e⁻ (and over 0.35 eV for 1 more threshold), so the main value is unsure.", "CCSD(T) is unsure, since its triples move it by 0.84 eV for e⁻ + MoO2Br → MoOBr + O⁺ + 2 e⁻ (and over 0.6 eV for 4 more thresholds).", "The singlet of MoO2Br⁻ lies too close to its triplet to be sure of its spin.", "The methods disagree on the spin of MoOBr⁻: the quintet is lower in PBE0-D3(BJ) and r²SCAN-D4, by up to 0.18 eV. The relaxed MoOBr⁻ is taken as the triplet in every method.", "In the reference determinant of B2GP-PLYP-D3(BJ), MoO2⁺ is a mixture of spins (⟨S²⟩ is 0.91, against 0.75 for a pure doublet), which makes B2GP-PLYP-D3(BJ) less sure.", "In ωB97M-V, MoO2Br⁻ at the neutral's structure is a mixture of spins (⟨S²⟩ is 0.21, against 0.00 for a pure singlet), and no energy is corrected for that.", "In the reference determinant of B2GP-PLYP-D3(BJ), MoO2Br at the anion's structure is a mixture of spins (⟨S²⟩ is 0.93, against 0.75 for a pure doublet), which makes B2GP-PLYP-D3(BJ) less sure."]}, "run_times": ["ωB97X-D3(BJ) relaxations of a neutral species, with its vibrations, and its single points in four functionals and with spin–orbit coupling, and its ions at that structure, its Hartree–Fock orbitals and its dipole in small fields, in PySCF, 5 runs (1 to 4 atoms): 18 to 685 s each on 4 vCPUs (AMD EPYC, Intel Xeon).", "CCSD(T) in a quadruple-zeta basis, in PySCF, 6 runs (4 atoms): 106 to 692 s each on 16 vCPUs (AMD EPYC, Intel Xeon).", "search over the ions' shapes, conformers and spins, with the learned potential OrbMol-v2, 3 runs (3 to 4 atoms): 17 to 36 s each on 4 vCPUs (AMD EPYC, Intel Xeon).", "ωB97X-D3(BJ) relaxations of a cation, with its vibrations, and its single points in four functionals and with spin–orbit coupling, in PySCF, 5 runs (1 to 4 atoms): 7 to 668 s each on 4 vCPUs (AMD EPYC, Intel Xeon).", "ωB97X-D3(BJ) relaxations of an anion, with its vibrations, and its single points in four functionals and with spin–orbit coupling, in PySCF, 5 runs (1 to 4 atoms): 10 to 1,053 s each on 4 vCPUs (AMD EPYC, Intel Xeon).", "CCSD(T) in a quadruple-zeta basis, in PySCF, 9 runs (3 atoms): 150 to 441 s each on 8 vCPUs (AMD EPYC, Intel Xeon).", "CCSD(T) in a quadruple-zeta basis, in PySCF, 6 runs (1 atoms): 5 to 16 s each on 4 vCPUs (AMD EPYC).", "a repeat of two charges' ωB97M-V single points, for the orbital between them, in PySCF (4 atoms): 135 s on 4 vCPUs (Intel Xeon)."]}